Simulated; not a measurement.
{"formula": "V2Ru5SiB2", "space_group": "P4/mbm", "property": "Bader charges", "method": {"name": "r²SCAN, with Bader's analysis of the density", "program": "our DFT code", "known_error": "In our tests on over 100 crystals, our DFT code's and VASP's mean charges of an element differed by 0.01 e in the median, and by about 0.3 e at most, in perchlorates, where our DFT code's match a calculation with all the electrons."}, "notes": ["Sites are numbered by element in the order of the structure's list, and are given only where an element's atoms differ by 0.05 e or more.", "A Bader charge is not an oxidation state: in a salt it's usually smaller, and in an alloy it also counts how the atoms share the space.", "Our own script averages the atoms' charges, and gives any maximum of the density on a bond between two like atoms of a non-metal or metalloid to those atoms.", "Electrons between the atoms, as in an electride, count as an atom's unless the density has a maximum there.", "The remaining notes are on the crystal's structure and ground state.", "r²SCAN can give a metal moments that are too large, or that the real one lacks, and can choose the wrong order."], "caution": "The crystal's structure or ground state is in some doubt; see the notes after the results.", "values": {"mean_charges_e": {"V": 1.24, "Ru": -0.55, "Si": 0.67, "B": -0.21}, "charges_of_unlike_sites_e": {"Ru1": -0.46, "Ru2": -0.57}, "mean_basin_volumes_Å3": {"V": 9.7, "Ru": 15.1, "Si": 9.8, "B": 6.8}}, "structure": {"cell": {"a": 9.068, "c": 2.882}, "sites": [["V", "4g", 0.1764, 0.6764, 0], ["Ru", "2c", 0, 0.5, 0.5], ["Ru", "8j", 0.0707, 0.2093, 0.5], ["Si", "2a", 0, 0, 0], ["B", "4g", 0.3743, 0.8743, 0]], "relaxed_in": "r²SCAN", "starting_structure": "a calculated one from the Alexandria database"}, "ground_state": {"method": "r²SCAN", "program": "our DFT code", "energy_above_hull_meV_per_atom": 0, "magnetic_order": "ferromagnetic", "kind_of_order_is_decided_in_this_method": false}, "notes_on_the_results": {"notes": ["The remaining notes are on the crystal's structure and ground state.", "The magnetic order is undecided, since the lowest states are too close to rank with confidence."]}, "run_times": {"this_property": ["Our DFT code, r²SCAN single point with Bader charges (20 atoms, 352 k-points, spin-polarised): 76 s on 16 vCPUs (AMD EPYC)."]}}